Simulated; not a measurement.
{"formula": "Rb2NaAlAs2", "space_group": "Ibam", "property": "orbital make-up of the electronic states", "method": {"name": "r²SCAN+rVV10, with Löwdin's projections of the states", "program": "our DFT code", "known_error": "In our tests on 61 crystals, our DFT code and VASP agreed within 0.05 eV on a centre and 1 point on a share nine times in ten, but another choice of orbitals often changes a share by 10 to 60% of itself, and typically moves a centre by 0.1 eV, or by 0.3 for an early metal's d and 0.7 for a metal's p."}, "notes": ["Our DFT code projects the states on free atoms' orbitals, made orthogonal by Löwdin's method, and our own script averages over energy, so counts and shares are approximate.", "A shell's centre is the mean energy of the middle 80% of its filled states, over all its element's atoms, and its marks are the means around their 10% and 90% points. Its count includes its share of the bonds, so a formally empty shell has one too.", "Energies are from the valence-band top, and states are counted down to −17 eV. A shell may have gaps between its marks, so its centre is a mean and needn't be a level. Weight in a distant band can pull a mark far out, and the centre too.", "The shares of the highest filled and the lowest empty state are means over any states that are degenerate with them. Those within 0.3 eV can differ, since a flatter band nearby can outweigh that state.", "These states are calculated without spin–orbit coupling, which would split Rb 4p.", "The remaining notes are on the crystal's structure and ground state.", "The gap in r²SCAN+rVV10 is typically 20 to 30% too narrow, by our tests."], "caution": "Some of these results are doubtful; see the notes after them.", "values": {"filled_shells": {"Rb 4p": {"electrons_per_atom": 6.0, "centre_eV": -12.01, "lower_mark_eV": -12.2, "upper_mark_eV": -11.8}, "Al 3p": {"electrons_per_atom": 1.9, "centre_eV": null, "lower_mark_eV": null, "upper_mark_eV": -1.2}, "As 4s": {"electrons_per_atom": 1.6, "centre_eV": -9.62, "lower_mark_eV": -10.7, "upper_mark_eV": -6.1}, "As 4p": {"electrons_per_atom": 4.4, "centre_eV": -1.42, "lower_mark_eV": -3.8, "upper_mark_eV": -0.3}}, "shares_within_0.3_eV_of_the_valence_band_top_percent": {"As 4p": 94, "the rest": 6}, "shares_within_0.3_eV_of_the_conduction_band_bottom_percent": {"As 4s": 29, "As 4p": 7, "the rest": 64}, "shares_of_the_highest_filled_state_percent": {"As 4p": 95, "the rest": 4}, "shares_of_the_lowest_empty_state_percent": {"As 4s": 32, "the rest": 67}}, "structure": {"cell": {"a": 6.785, "b": 15.429, "c": 6.514}, "sites": [["Rb", "8j", 0.2303, 0.1751, 0], ["Na", "4a", 0, 0, 0.25], ["Al", "4b", 0.5, 0, 0.25], ["As", "8j", 0.2012, 0.4104, 0]], "relaxed_in": "r²SCAN+rVV10", "starting_structure": "a calculated one, made by putting other elements into a structure from the Materials Project or the Crystallography Open Database and relaxing it with the learned potential PET-OMat"}, "ground_state": {"method": "r²SCAN+rVV10", "program": "our DFT code", "energy_above_hull_meV_per_atom": 0, "magnetic_order": "none"}, "notes_on_the_results": {"notes": ["Part of Al 3p lies far down, among the s bands, which pull its lower mark down to −10.2 eV, and can pull its centre too, which comes out at −4.38 eV, so neither is given as a value.", "The highest energy at which Rb 4p holds most of the states is −11.80 eV, and the next band begins 1.00 eV above that.", "The rest of the states lies in shells that aren't named, such as most elements' outer s, or in no orbital, as between the atoms. At the conduction-band bottom it is so large that the named shells are a poor description. Most metals' empty p shells aren't projected on, so their neighbours' counts and shares take in part of that weight."]}, "run_times": {"this_property": ["Our DFT code, r²SCAN+rVV10 single point with density of states (12 atoms, 4×4×4 k-mesh, 9×9×9 k-mesh for the density of states): 36 s on 16 vCPUs (Intel Xeon)."]}}